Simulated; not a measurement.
{"formula": "AlI3", "space_group": "P2_1/c", "property": "relaxed structure and formation energy", "method": {"name": "r²SCAN+rVV10", "program": "our DFT code", "known_error": "On crystals of molecules or chains in our tests, it missed measured formation enthalpies by 0.07 eV per atom and volumes by 3% on average. Its competing phases and elements may have used any of our builds. Put on one zero, their energies agreed within 0.13 meV per atom in nine of ten, but about one magnetic run in fifty ended in another state."}, "notes": ["A learned potential took the relaxation's first steps, and DFT finished it. No distortion of lower symmetry was looked for, except any that an order of spins or orbitals brings, so the crystal may be unstable against one.", "The values with spin–orbit coupling rest on a further run, with no atom moved. All the others leave it out. In our tests on six compounds, our DFT code and VASP differed by 0.01 eV per atom on average in the coupling's effect on the formation energy.", "The hull is built from a list of measured and predicted phases of these elements, in the same method. Most of those were relaxed by a learned potential and then loosely by DFT, which in a few left the potential's cell as it was.", "The cohesive energy is relative to free atoms, and not to free molecules.", "A label such as I1 counts that element's sites, in the structure's order.", "The formation energy is relative to fcc Al and solid I₂.", "Another structure of this formula may hold other molecules, as an isomer does, and then isn't a form of the same compound.", "In a crystal of molecules, the gap in r²SCAN+rVV10 was typically 35 to 45% narrower than by G₀W₀ in our tests.", "With spin–orbit coupling a gap in r²SCAN+rVV10 is usually too narrow, so it needn't be nearer the real one than the gap without."], "structure": {"cell": {"a": 9.568, "b": 6.048, "c": 11.899, "beta": 107.98}, "sites": [["Al", "4e", 0.1952, 0.0017, 0.0484], ["I", "4e", 0.0008, 0.7299, 0.3817], ["I", "4e", 0.3291, 0.2468, 0.4526], ["I", "4e", 0.3314, 0.7479, 0.7108]], "relaxed_in": "r²SCAN+rVV10", "before_relaxation": {"source": "a measured one from the Crystallography Open Database", "space_group": "P2_1/c", "cell": {"a": 9.591, "b": 6.069, "c": 11.902, "beta": 108.05}, "sites": [["Al", "4e", 0.1947, 0.0019, 0.0485], ["I", "4e", 0.0008, 0.7312, 0.3833], ["I", "4e", 0.3274, 0.2495, 0.4538], ["I", "4e", 0.3295, 0.7448, 0.7094]]}}, "values": {"formation_energy_eV_per_atom": -0.736, "energy_above_hull_meV_per_atom": 0, "cohesive_energy_eV_per_atom": 2.76, "band_gap_eV": 3.44, "gap_is_direct": false, "least_direct_gap_eV": 3.47, "density_g_per_cm3": 4.13, "volume_Å3_per_atom": 40.93, "magnetic_order": "none", "formation_energy_with_spin_orbit_eV_per_atom": -0.718, "band_gap_with_spin_orbit_eV": 3.25, "least_direct_gap_with_spin_orbit_eV": 3.25, "dimensions_of_bonding": 0, "is_polar": false, "nearest_neighbours_Å": {"Al–I": 2.48}, "neighbours": {"Al": "4 I (2 at 2.48 and 2 at 2.66 Å) [AlI₄ tetrahedron, angles 96 to 121°]", "I1": "2 Al at 2.66 Å (84° apart)", "I2": "1 Al at 2.48 Å", "I3": "1 Al at 2.48 Å"}, "shortest_distances_of_other_pairs_Å": {"Al–Al": 3.55}, "lowest_mixture_of_other_formulas": [{"formula": "AlI4", "space_group": "P-1", "share_of_atoms": 0.625, "formation_energy_eV_per_atom": -0.562, "structure_is_from": "OQMD"}, {"formula": "AlI2", "space_group": "Pnna", "share_of_atoms": 0.375, "formation_energy_eV_per_atom": -0.484, "structure_is_by_analogy": true}], "energy_above_that_mixture_meV_per_atom": -203}, "measured": ["Measured at an unlisted temperature: a = 9.591 Å, b = 6.069 Å, c = 11.902 Å and β = 108.05° (Zeitschrift für Kristallographie 219, 88, 2004; COD 8104000). The relaxed volume is 0.6% smaller. In the measured cell, the relaxed fractional coordinates put every atom within 0.03 Å of its measured place.", "The measured enthalpy of formation is −0.785 eV per atom, at 298 K, taken here to be of the form with space group P2_1/c (quoted by Wikipedia).", "The measured melting point is 461 K (quoted by Flores-González et al., ACS Materials Letters, 2021).", "The measured heat capacity is 24.68 J/(K·mol of atoms), at 298 K (quoted by the CRC Handbook of Chemistry and Physics, 2000).", "A measured enthalpy of formation is usually for about 298 K, and from the elements in their standard states. It includes zero-point motion and the heat that the compound and its elements take up from 0 K, which a calculated formation energy leaves out.", "Measured: cohesive energy 2.46 eV per atom (heats of formation).", "Measured: cohesive energy 209 kcal/mol, or 2.27 eV per atom (298 K).", "Measured: density 3.98 g/cm³ (288 to 298 K).", "Measured: formation enthalpy -313.8 kJ/mol (298.15 K, evaluated thermochemical table).", "Measured: formation enthalpy -0.8131 eV/atom (298.15 K, evaluated thermochemical table).", "Measured: volume 41.17 Å³/atom (diffraction)."], "notes_on_the_results": {"notes": ["Through its 4 I, Al shares an edge with 1 Al.", "The strongest bonds, judged by their lengths, form separate Al₂I₆ groups, and the shortest contact between those is I–I at 4.16 Å.", "Another structure of this formula, one built by analogy with a form of AlCl₃, in space group C2/m, lies 26 meV per atom above the crystal.", "No moments survive from a start with parallel spins.", "The band gap is indirect, from a point near k = (0.33, 0.37, 0.3) to Γ. The least direct gap lies at Γ. Here k is in the reciprocal axes of the conventional cell."]}, "run_times": {"relaxation_and_ground_state": ["Our DFT code, r²SCAN+rVV10 single point (16 atoms, 18 k-points, spin-polarised): 10 s on 16 vCPUs (Intel Xeon).", "Our DFT code, r²SCAN+rVV10 single point (16 atoms, 12 k-points): 10 s on 4 vCPUs (AMD EPYC).", "Our DFT code, r²SCAN+rVV10 relaxation, 2 runs (16 atoms): 12 s (18 k-points, 6 steps) and 12 s (60 k-points, 2 steps) on 16 vCPUs (Intel Xeon).", "Our DFT code, r²SCAN+rVV10 single point with band energies, 4 runs (16 atoms, 18 k-points): from 8 s (bands at 15 k-points) to 15 s (bands at 35 k-points) on 16 vCPUs, summing to 46 s.", "Our DFT code, r²SCAN+rVV10+SOC single point with band energies, 2 runs (16 atoms, 12 k-points): 16 s (bands at 13 k-points) and 27 s (with a search for the band edges over many further k-points) on 16 vCPUs.", "Together these used 33 vCPU-minutes."]}}